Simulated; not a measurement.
{"formula": "CaCu3Ir4O12", "space_group": "Im-3", "property": "band gap", "method": {"name": "HSE06, without phonons or spin–orbit coupling", "program": "dft", "known_error": "In our tests HSE06 and r²SCAN disagreed on which magnets are half-metals, as on Co₂MnSi and Co₂FeSi, and we have no test of one spin's gap against measurement."}, "notes": ["HSE06 exaggerates a metal's splitting of the spins, and can make a half-metal of one that really has no such gap, or no moments.", "The calculation keeps the crystal's symmetry, so it could miss a gap that needs orbitals or charges to order, or atoms to pair.", "Spin–orbit coupling, which is left out, can open a gap in a partly filled 4d or 5d shell.", "An atomic sphere holds only a third to three quarters of a 4d or 5d ion's spin.", "The remaining notes are on the crystal's structure and ground state.", "r²SCAN binds monovalent Cu in oxides too weakly against divalent Cu and the metal, by about 0.1 eV for each Cu atom in our test against measurement. So it makes Cu₂O unstable against CuO and Cu, though the real one is stable.", "Without a U, r²SCAN can turn an insulating oxide or halide with moments into a metal.", "The magnetic orders were compared without spin–orbit coupling, which is strong on Ir, and can change which is lowest.", "r²SCAN can give a metal moments that are too large, or that the real one lacks, and can choose the wrong order."], "caution": "The crystal's structure or ground state is in some doubt; see the notes after the results.", "values": {"band_gap_eV": 0.0, "gap_of_one_spin_eV": 2.89, "sizes_of_the_largest_moments_within_atomic_spheres_μB": {"Cu": 0.69, "Ir": 0.45}}, "structure": {"cell": {"a": 7.458}, "sites": [["Ca", "2a", 0, 0, 0], ["Cu", "6b", 0, 0.5, 0.5], ["Ir", "8c", 0.25, 0.25, 0.25], ["O", "24g", 0, 0.1701, 0.3072]], "relaxed_in": "r²SCAN", "starting_structure": "a calculated one from the Materials Project"}, "ground_state": {"method": "r²SCAN", "program": "dft", "energy_above_hull_meV_per_atom": 61, "band_gap_eV": 0.0, "band_gap_with_spin_orbit_eV": 0.0, "magnetic_order": "ferrimagnetic", "kind_of_order_is_decided_in_this_method": false}, "notes_on_the_results": {"notes": ["The bands touch, cross or nearly do, so any gap is under 0.05 eV.", "The band edges aren't followed once the gap has closed, so how far the bands overlap or have crossed is unknown.", "It is a half-metal in HSE06: the majority spin has a gap of 2.89 eV, with the Fermi level about 0.3 eV above the gap's lower edge.", "In r²SCAN it isn't a half-metal.", "The remaining notes are on the crystal's structure and ground state.", "The magnetic order is undecided, since the lowest states are too close to rank with confidence.", "Spin–orbit coupling takes the ground state's density of states at the Fermi level from 0.34 to 0.48 per eV per atom."]}, "run_times": {"this_property": ["HSE06 single point with band energies (20 atoms, 5×5×5 k-mesh, bands at 6 k-points, spin-polarised): 8.2 min on 16 vCPUs (AMD EPYC).", "HSE06 single point with band energies (20 atoms, 5×5×5 k-mesh, bands at 6 k-points, spin-polarised): 3.8 min on 32 vCPUs (AMD EPYC).", "PBEsol+U single point, 6 runs (20 atoms, 3×3×3 k-mesh, spin-polarised): 8 to 12 s each on 4 vCPUs (AMD EPYC), summing to 62 s.", "PBEsol+U search for the lowest filling of the orbitals (20 atoms, 3×3×3 k-mesh, spin-polarised, light settings): 47 s on 4 vCPUs (AMD EPYC).", "Together these used 4.3 vCPU-hours."]}}